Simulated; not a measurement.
{"material": "amorphous SiO₂/largely crystalline HfO₂ with an oxide layer of 50% Lu and 50% Nb, at 3.6×10¹⁴ cations/cm²", "family": "thinner and thicker dipole layers between amorphous silica and largely crystalline hafnia", "design": {"dopant": "Lu", "codopant": "Nb", "share": 50, "cations": 4}, "added_cations_1e14_per_cm2": {"Lu": 1.81, "Nb": 1.81}, "method": "Learned potentials made this structure. NEP89 quenched the two films, and PET-MAD relaxed them, and then, with every mass set to 25 u, melted the middle of the stack at 5000 K, held it at 3200 K for 4.5 ps, cooled it to 1400 K in 9 ps and then to 100 K, and relaxed it. r²SCAN at 500 eV (PAW, Γ point, dipole correction) then relaxed it for up to 12 steps, towards 0.12 eV/Å. Atoms tagged 0 stayed where the potentials put them, and those tagged 2 moved as one body. The undoped stacks' and crystalline oxides' values were calculated beforehand in the DFT code, with the same PAW files. A threshold shift is the vacuum step of a blank, which is the same stack with a layer of HfO₂, less this stack's. The blank's layer has as many cations as this one. What HSE06 adds to the blank is taken from a blank with eight. No cell was tested for whether bonds still join the silica to the hafnia.", "check_against_measurements": "At this dose the method failed its check. With La, Al and Y, mean shifts from the blank were 0.165 V off, where predicting no shift gives 0.166, though the three came out in the measured order. From the stack with no layer, which wasn't the check's zero, they were 0.05 V off. The measured values were interpolated or scaled from other doses, and the other elements and quantities are unchecked at this one. No measured shift was compared for Lu. No measured shift was compared for Nb.", "limits": "There is no silicon channel, gate metal or fixed charge, and the layer was put at the interface by hand. The potentials have no explicit long-range electrostatics. PET-MAD's energies favour large dipoles more than r²SCAN's do, so it probably exaggerates differences between layers. The slab's free faces can set its gap. The melt's height is fixed by an assumed volume for each oxide, which the added thickness mostly repeats.", "note": "This is one small glass. Its step scatters from glass to glass by 0.6 to 1.2 V, depending on the layer, so only the mean of many is a prediction. A state's shares are as the DFT code divides it among the atoms, and another division would give other shares.", "zero_of_the_shifts": "The blank only adds HfO₂ to HfO₂, which should shift nothing, yet its vacuum step lies 0.21 ± 0.05 V from that of the stack with no layer, for an unknown cause. So the zero of these shifts is unsure by about that much, and those from the blank were mostly more negative than the measured ones. This layer's mean shift is negative from the blank and positive from the stack with no layer, so the calculation doesn't show which way it moves a threshold.", "threshold_shift_of_all_cells_V": {"mean": -0.045, "standard_error": 0.076, "cells": 127, "mean_from_the_stack_with_no_layer": 0.175}, "r2SCAN": {"vacuum_step_hafnia_less_silica_eV": -0.992, "slab_gap_eV": 3.446, "highest_filled_state_shares": {"Si": 0.0, "O": 0.95, "Hf": 0.05, "Lu": 0.0, "Nb": 0.0}, "lowest_empty_state_shares": {"Si": 0.0, "O": 0.35, "Hf": 0.07, "Lu": 0.03, "Nb": 0.55}, "threshold_shift_V": -0.828, "largest_force_left_eV_per_angstrom": 0.114, "dopants": {"Lu": {"effective_coordination_number": 6.19, "oxygen_bond_angstrom": 2.266, "share_of_its_oxygens_on_Si": 0.45, "share_of_its_oxygens_on_Hf": 0.64}, "Nb": {"effective_coordination_number": 3.89, "oxygen_bond_angstrom": 1.869, "share_of_its_oxygens_on_Si": 0.0, "share_of_its_oxygens_on_Hf": 0.88}}, "Si_O_Si_bridges": 45, "oxygens_on_one_Si": 6, "O_O_bonds": 0}, "structure_from_the_learned_potentials": {"cell_angstrom": [10.5, 10.5, 28.0], "elements": "Si Si Si O O O O O Si O O O O O O O O O Si O Si O O O Si O O O O O Si O Si O O Si Si O Si Si Si O O O Si O O O Si O O Si O Si Si O O O O O O O O Si O O O Si Si O Si Si Hf O O Hf Hf O Hf O O O O O O Hf O Hf O Hf Hf O O Hf Hf O O O O Hf O O Hf O O O O Hf Hf Hf O Hf O O O O O Hf O O O O O Hf O Hf Hf O Hf O O O Hf O Hf O O O O O Hf O O O O O Lu O Lu Nb O Nb O O O O", "tags": "101000110010010110110100101010110101100011110110011011010001100101011000122122212221121222221212122211121121112211112121112121221111222221211121111111111111", "positions_angstrom": [[6.28, 7.783, 11.101], [5.356, 6.507, 5.844], [5.518, 1.616, 9.142], [4.18, 5.397, 5.683], [1.628, 4.806, 5.612], [1.114, 8.47, 7.778], [4.849, 2.532, 10.26], [5.408, 3.937, 12.301], [8.049, 5.33, 6.056], [6.78, 2.412, 8.509], [10.165, 0.999, 10.507], [6.089, 2.103, 5.992], [2.906, 4.525, 7.907], [2.254, 10.403, 16.778], [0.042, 10.028, 5.979], [8.292, 2.651, 10.98], [7.777, 7.655, 10.649], [6.75, 5.894, 5.251], [3.142, 5.556, 9.14], [5.839, 9.108, 11.955], [1.043, 8.726, 6.186], [5.355, 7.939, 9.795], [2.514, 9.02, 5.627], [9.442, 9.755, 8.312], [0.54, 1.89, 9.464], [4.476, 9.098, 7.53], [5.881, 6.452, 11.954], [7.927, 3.803, 6.564], [1.843, 0.166, 12.207], [8.487, 1.21, 6.761], [9.201, 3.918, 10.517], [2.013, 1.835, 10.158], [0.017, 8.71, 8.936], [9.465, 4.757, 11.871], [3.513, 2.834, 5.97], [2.055, 1.737, 11.817], [8.943, 1.239, 11.535], [0.571, 7.324, 5.526], [4.574, 1.642, 6.343], [4.758, 7.742, 8.364], [4.951, 2.454, 11.867], [7.991, 10.468, 11.332], [5.908, 0.23, 9.856], [5.94, 1.26, 12.315], [0.358, 5.767, 5.964], [10.475, 3.391, 9.648], [0.729, 9.203, 10.273], [5.62, 6.753, 7.427], [9.351, 6.058, 8.49], [1.947, 5.754, 10.236], [8.621, 5.031, 9.502], [4.083, 9.208, 5.949], [4.444, 5.184, 10.068], [2.219, 6.465, 11.684], [9.804, 0.37, 7.183], [9.89, 7.284, 9.402], [4.896, 7.964, 5.225], [0.142, 5.61, 7.585], [4.504, 1.344, 7.948], [9.37, 6.049, 14.13], [3.439, 5.695, 12.426], [0.369, 1.413, 7.888], [4.37, 0.25, 5.526], [4.821, 5.291, 11.659], [9.456, 5.36, 5.229], [2.513, 8.07, 11.713], [3.315, 7.041, 8.53], [1.317, 9.208, 11.785], [6.389, 10.498, 11.392], [8.207, 6.273, 7.376], [3.06, 4.377, 6.284], [7.349, 2.369, 6.973], [6.2, 7.689, 17.499], [9.873, 5.214, 22.719], [6.376, 8.02, 22.774], [8.331, 0.319, 18.416], [1.126, 9.172, 22.343], [9.875, 10.464, 22.72], [8.123, 3.921, 22.348], [3.493, 2.127, 12.431], [1.125, 7.702, 20.953], [1.123, 5.177, 20.761], [2.873, 5.214, 22.714], [2.836, 1.252, 19.098], [10.012, 4.123, 18.319], [2.875, 1.338, 21.244], [9.954, 3.373, 14.997], [8.126, 9.171, 22.348], [6.371, 2.771, 22.775], [6.374, 1.335, 21.25], [1.124, 3.922, 22.343], [8.122, 2.45, 20.961], [1.582, 5.283, 14.697], [2.875, 6.588, 21.245], [8.252, 4.957, 18.532], [4.633, 10.427, 20.762], [6.262, 6.193, 18.997], [2.875, 8.024, 22.77], [4.63, 5.178, 20.763], [4.625, 3.921, 22.345], [2.609, 4.651, 17.349], [9.419, 8.325, 15.553], [1.201, 0.121, 18.676], [8.125, 7.701, 20.959], [7.235, 3.786, 17.404], [4.844, 9.355, 17.649], [8.124, 5.174, 20.764], [0.241, 4.326, 13.499], [9.558, 7.81, 17.586], [8.711, 1.914, 14.888], [4.627, 7.702, 20.956], [9.872, 1.335, 21.247], [0.688, 6.745, 16.962], [9.802, 6.554, 19.149], [10.125, 9.626, 17.935], [2.708, 7.751, 15.465], [8.124, 10.425, 20.765], [3.198, 5.663, 15.756], [6.374, 5.212, 22.722], [9.998, 1.245, 19.149], [2.787, 6.182, 19.262], [9.274, 1.282, 13.1], [1.123, 10.427, 20.761], [5.845, 3.159, 16.119], [9.878, 8.023, 22.771], [4.708, 1.206, 18.291], [4.628, 9.172, 22.345], [1.122, 2.45, 20.954], [1.027, 5.382, 18.468], [1.066, 2.828, 12.487], [6.538, 1.129, 19.065], [7.692, 8.88, 18.127], [6.376, 6.585, 21.248], [4.625, 2.452, 20.955], [9.874, 6.586, 21.246], [6.375, 10.462, 22.724], [2.876, 10.464, 22.713], [8.051, 6.457, 17.062], [2.872, 2.774, 22.769], [7.042, 2.789, 14.626], [4.391, 5.16, 18.672], [2.166, 8.744, 18.654], [9.875, 2.773, 22.772], [0.884, 6.231, 12.531], [6.32, 7.666, 15.53], [4.349, 6.718, 17.249], [0.72, 7.354, 14.596], [4.77, 3.266, 18.197], [9.305, 7.065, 11.884], [3.097, 8.812, 17.089], [4.732, 4.579, 15.339], [8.033, 7.294, 14.799], [7.924, 8.07, 13.228], [0.2, 8.65, 12.819], [5.042, 1.384, 16.408], [8.404, 0.936, 16.579]]}, "structure_after_r2SCAN": {"cell_angstrom": [10.5, 10.5, 28.0], "elements": "Si Si Si O O O O O Si O O O O O O O O O Si O Si O O O Si O O O O O Si O Si O O Si Si O Si Si Si O O O Si O O O Si O O Si O Si Si O O O O O O O O Si O O O Si Si O Si Si Hf O O Hf Hf O Hf O O O O O O Hf O Hf O Hf Hf O O Hf Hf O O O O Hf O O Hf O O O O Hf Hf Hf O Hf O O O O O Hf O O O O O Hf O Hf Hf O Hf O O O Hf O Hf O O O O O Hf O O O O O Lu O Lu Nb O Nb O O O O", "tags": "101000110010010110110100101010110101100011110110011011010001100101011000122122212221121222221212122211121121112211112121112121221111222221211121111111111111", "positions_angstrom": [[6.294, 7.794, 11.101], [5.356, 6.507, 5.844], [5.512, 1.624, 9.146], [4.18, 5.397, 5.683], [1.628, 4.806, 5.612], [1.114, 8.47, 7.778], [4.848, 2.546, 10.263], [5.401, 3.943, 12.318], [8.049, 5.33, 6.056], [6.78, 2.412, 8.509], [10.14, 1.02, 10.53], [6.089, 2.103, 5.992], [2.906, 4.525, 7.907], [2.315, 10.493, 16.93], [0.042, 10.028, 5.979], [8.282, 2.69, 11.006], [7.808, 7.697, 10.697], [6.75, 5.894, 5.251], [3.132, 5.558, 9.144], [5.841, 9.109, 11.963], [1.043, 8.726, 6.186], [5.379, 7.945, 9.786], [2.514, 9.02, 5.627], [9.442, 9.755, 8.312], [0.522, 1.891, 9.474], [4.476, 9.098, 7.53], [5.899, 6.445, 11.917], [7.927, 3.803, 6.564], [1.824, 0.175, 12.223], [8.487, 1.21, 6.761], [9.215, 3.941, 10.55], [1.995, 1.832, 10.171], [0.017, 8.71, 8.936], [9.5, 4.77, 11.911], [3.513, 2.834, 5.97], [2.032, 1.747, 11.828], [8.917, 1.272, 11.56], [0.571, 7.324, 5.526], [4.574, 1.642, 6.343], [4.758, 7.742, 8.364], [4.936, 2.466, 11.87], [7.967, 10.506, 11.326], [5.873, 0.237, 9.873], [5.915, 1.267, 12.331], [0.358, 5.767, 5.964], [10.469, 3.399, 9.66], [0.705, 9.208, 10.288], [5.62, 6.753, 7.427], [9.351, 6.058, 8.49], [1.943, 5.765, 10.25], [8.632, 5.049, 9.53], [4.083, 9.208, 5.949], [4.436, 5.176, 10.063], [2.22, 6.472, 11.702], [9.804, 0.37, 7.183], [9.882, 7.29, 9.39], [4.896, 7.964, 5.225], [0.142, 5.61, 7.585], [4.504, 1.344, 7.948], [9.407, 6.027, 14.242], [3.457, 5.717, 12.423], [0.369, 1.413, 7.888], [4.37, 0.25, 5.526], [4.826, 5.292, 11.65], [9.456, 5.36, 5.229], [2.499, 8.081, 11.714], [3.315, 7.041, 8.53], [1.302, 9.216, 11.798], [6.37, 10.51, 11.403], [8.207, 6.273, 7.376], [3.06, 4.377, 6.284], [7.349, 2.369, 6.973], [6.232, 7.764, 17.624], [9.906, 5.292, 22.875], [6.41, 8.099, 22.93], [8.368, 0.393, 18.536], [1.16, 9.25, 22.499], [9.908, 10.542, 22.876], [8.157, 3.999, 22.504], [3.474, 2.142, 12.426], [1.158, 7.78, 21.109], [1.157, 5.256, 20.917], [2.907, 5.292, 22.871], [2.863, 1.322, 19.262], [10.031, 4.227, 18.489], [2.908, 1.416, 21.401], [10.022, 3.324, 15.046], [8.16, 9.249, 22.504], [6.405, 2.849, 22.931], [6.407, 1.413, 21.406], [1.158, 4.0, 22.499], [8.156, 2.528, 21.117], [1.622, 5.301, 14.772], [2.909, 6.666, 21.401], [8.281, 5.063, 18.698], [4.666, 10.505, 20.918], [6.291, 6.298, 19.151], [2.909, 8.102, 22.926], [4.664, 5.256, 20.919], [4.658, 4.0, 22.501], [2.622, 4.716, 17.504], [9.465, 8.348, 15.629], [1.239, 0.189, 18.822], [8.159, 7.779, 21.115], [7.228, 3.912, 17.588], [4.872, 9.403, 17.78], [8.157, 5.253, 20.921], [0.273, 4.338, 13.57], [9.599, 7.884, 17.687], [8.718, 1.921, 14.962], [4.661, 7.78, 21.113], [9.906, 1.414, 21.404], [0.704, 6.788, 17.073], [9.843, 6.674, 19.292], [10.157, 9.698, 18.069], [2.709, 7.799, 15.595], [8.157, 10.504, 20.921], [3.203, 5.7, 15.903], [6.408, 5.29, 22.878], [10.032, 1.308, 19.294], [2.83, 6.252, 19.411], [9.208, 1.303, 13.137], [1.156, 10.505, 20.917], [5.886, 3.233, 16.279], [9.911, 8.101, 22.927], [4.74, 1.293, 18.455], [4.662, 9.25, 22.502], [1.156, 2.529, 21.11], [1.054, 5.469, 18.621], [1.05, 2.839, 12.507], [6.575, 1.202, 19.216], [7.73, 8.955, 18.232], [6.41, 6.663, 21.405], [4.659, 2.53, 21.111], [9.907, 6.665, 21.402], [6.409, 10.54, 22.88], [2.91, 10.542, 22.869], [8.097, 6.524, 17.197], [2.906, 2.852, 22.925], [7.096, 2.891, 14.78], [4.432, 5.243, 18.822], [2.188, 8.801, 18.777], [9.908, 2.851, 22.928], [0.91, 6.238, 12.589], [6.38, 7.69, 15.655], [4.384, 6.776, 17.37], [0.757, 7.368, 14.671], [4.784, 3.339, 18.353], [9.309, 7.058, 11.948], [3.123, 8.876, 17.211], [4.75, 4.636, 15.497], [8.075, 7.283, 14.917], [7.912, 8.009, 13.322], [0.206, 8.653, 12.855], [5.108, 1.454, 16.576], [8.411, 0.981, 16.682]]}, "run_times": ["melt and quench of 2 cells with the learned potential PET-MAD, 64 runs (156 atoms): 2,317 to 8,830 s each on 4 vCPUs (AMD EPYC, Intel Xeon).", "r²SCAN relaxation, 128 runs (156 atoms): 82 to 700 s each on 16 vCPUs (AMD EPYC, Intel Xeon).", "HSE06 single point, 4 runs (156 atoms): 394 to 645 s each on 16 vCPUs (AMD EPYC, Intel Xeon)."]}